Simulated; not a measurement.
{"formula": "BaAgScSeS2", "space_group": "Cmcm", "property": "Bader charges", "method": {"name": "r²SCAN, with Bader's analysis of the density", "program": "our DFT code", "known_error": "In our tests on over 100 crystals, our DFT code's and VASP's mean charges of an element differed by 0.01 e in the median, and by about 0.3 e at most, in perchlorates, where our DFT code's match a calculation with all the electrons."}, "notes": ["A Bader charge is not an oxidation state: in a salt it's usually smaller, and in an alloy it also counts how the atoms share the space.", "Our own script averages the atoms' charges, and gives any maximum of the density on a bond between two like atoms of a non-metal or metalloid to those atoms.", "The remaining notes are on the crystal's structure and ground state.", "r²SCAN puts Cu's and Ag's filled d levels too high, so such a compound's gap is typically 0.6 to 1.1 eV too narrow, and can close."], "values": {"mean_charges_e": {"Ag": 0.19, "Ba": 1.48, "Sc": 1.87, "Se": -1.09, "S": -1.23}, "mean_basin_volumes_Å3": {"Ag": 18.6, "Ba": 26.5, "Sc": 11.0, "Se": 28.5, "S": 29.8}}, "structure": {"cell": {"a": 4.047, "b": 13.87, "c": 10.27}, "sites": [["Ag", "4c", 0, 0.463, 0.25], ["Ba", "4c", 0, 0.7563, 0.25], ["Sc", "4a", 0, 0, 0], ["Se", "4c", 0, 0.0794, 0.25], ["S", "8f", 0, 0.3743, 0.0427]], "relaxed_in": "r²SCAN", "starting_structure": "a calculated one from the Open Quantum Materials Database"}, "ground_state": {"method": "r²SCAN", "program": "our DFT code", "energy_above_hull_meV_per_atom": 94, "magnetic_order": "none"}, "run_times": {"this_property": ["Our DFT code, r²SCAN single point with Bader charges (12 atoms, 144 k-points): 31 s on 4 vCPUs (AMD EPYC)."]}}